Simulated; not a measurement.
{"formula": "LaAu", "space_group": "Pnma", "property": "plasma frequency and Fermi velocity", "method": {"name": "r²SCAN", "program": "The DFT code and BoltzTraP2 26.3.1", "known_error": "In our tests on 28 metals, its plasma frequencies missed the measured ones by 13% in the median and were mostly too high, most of all in the magnets Fe and FeSn, at 1.7 and 2.6 times the measured."}, "notes": ["BoltzTraP2 interpolated the bands from 1110 irreducible k-points. The sums over the Fermi surface are at 300 K, without spin–orbit coupling. The plasma frequency is Drude's, unscreened. All electrons are taken to have one mean free path λ, which isn't calculated. Correlations that make electrons heavier are left out."], "structure": {"cell": {"a": 7.648, "b": 4.872, "c": 5.929}, "sites": [["La", "4c", 0.1872, 0.25, 0.1456], ["Au", "4c", 0.0407, 0.25, 0.6506]], "relaxed_in": "r²SCAN", "starting_structure": "a calculated one from the Materials Project"}, "values": {"plasma_frequency_eV": 2.71, "rms_fermi_velocity_1e5_m_per_s": 3.35, "resistivity_times_mean_free_path_1e-16_ohm_m2": 25.2, "lowest_plasma_frequency_eV": 2.46, "highest_plasma_frequency_eV": 2.88, "resistivity_times_mean_free_path_along_best_axis_1e-16_ohm_m2": 21.8, "resistivity_times_mean_free_path_along_worst_axis_1e-16_ohm_m2": 29.1}, "ground_state": {"method": "r²SCAN", "program": "dft", "energy_above_hull_meV_per_atom": 0, "magnetic_order": "none"}, "notes_on_the_results": {"notes": ["The plasma frequency is 2.88 eV along c, 2.75 along a and 2.46 along b, with a root mean square of 2.71.", "The resistivity times λ is 21.8 × 10⁻¹⁶ Ω m² along c, 25.7 along a and 29.1 along b, with a harmonic mean of 25.2."]}, "run_times": {"this_property": ["r²SCAN single point with band energies (8 atoms, 200 k-points, bands at 72 k-points): 30 s on 4 vCPUs (AMD EPYC).", "r²SCAN single point with band energies, 6 runs (8 atoms, 200 k-points): from 12 s (bands at 168 k-points) to 48 s (bands at 1,110 k-points) on 16 vCPUs (AMD EPYC), summing to 2.2 min.", "BoltzTraP2, band interpolation and Boltzmann transport, 4 runs (8 atoms, 8 bands): from 4 s (72 irreducible k-points) to 12 s (1,110 irreducible k-points) on 4 vCPUs (AMD EPYC), summing to 24 s.", "Together these used 39 vCPU-minutes."]}}